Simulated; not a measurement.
{"material": "amorphous SiO₂/largely crystalline HfO₂ with an oxide layer of 75% Ba and 25% Ge", "family": "dipole layers between amorphous silica and largely crystalline hafnia", "design": {"dopant": "Ba", "codopant": "Ge", "share": 25}, "added_cations_1e14_per_cm2": {"Ba": 5.44, "Ge": 1.81}, "method": "Learned potentials made this structure. NEP89 quenched the two films, and PET-MAD relaxed them, and then, with every mass set to 25 u, melted the middle of the stack at 5000 K, held it at 3200 K for 4.5 ps, cooled it to 1400 K in 9 ps and then to 100 K, and relaxed it. r²SCAN at 500 eV (PAW, Γ point, dipole correction) then relaxed it for up to 12 steps, towards 0.12 eV/Å. Atoms tagged 0 stayed where the potentials put them, and those tagged 2 moved as one body. The undoped stacks' and crystalline oxides' values were calculated beforehand in the DFT code, with the same PAW files. A threshold shift is the vacuum step of a blank, which is the same stack with a layer of HfO₂, less this stack's.", "check_against_measurements": "This method missed its check: for six elements, differences between mean shifts were 0.32 V off, where 0.25 was allowed and predicting no change gives 0.44. That supports a large change's direction, and not its size. The other quantities are unchecked. No measured shift was compared for Ba. No measured shift was compared for Ge.", "limits": "There is no silicon channel, gate metal or fixed charge, and the layer was put at the interface by hand. The potentials have no explicit long-range electrostatics. PET-MAD's energies favour large dipoles more than r²SCAN's do, so it probably exaggerates differences between layers. The slab's free faces can set its gap. The melt's height is fixed by an assumed volume for each oxide, which the added thickness mostly repeats.", "note": "This is one small glass. Its step scatters from glass to glass by 0.6 to 1.2 V, depending on the layer, so only the mean of many is a prediction. A state's shares are as the DFT code divides it among the atoms, and another division would give other shares.", "zero_of_the_shifts": "The blank only adds HfO₂ to HfO₂, which should shift nothing, yet its vacuum step lies 0.26 ± 0.05 V from that of the stack with no layer, for an unknown cause. So the zero of these shifts is unsure by about that much, and those from the blank were mostly more negative than the measured ones.", "threshold_shift_of_all_cells_V": {"mean": -1.152, "standard_error": 0.093, "cells": 126, "mean_from_the_stack_with_no_layer": -0.889}, "r2SCAN": {"vacuum_step_hafnia_less_silica_eV": -0.47, "slab_gap_eV": 4.08, "highest_filled_state_shares": {"O": 0.94, "Si": 0.0, "Hf": 0.04, "Ge": 0.0, "Ba": 0.01}, "lowest_empty_state_shares": {"O": 0.65, "Si": 0.19, "Hf": 0.02, "Ge": 0.08, "Ba": 0.07}, "threshold_shift_V": -1.157, "largest_force_left_eV_per_angstrom": 0.099, "dopants": {"Ba": {"effective_coordination_number": 5.61, "oxygen_bond_angstrom": 2.745, "share_of_its_oxygens_on_Si": 0.46, "share_of_its_oxygens_on_Hf": 0.58}, "Ge": {"effective_coordination_number": 3.96, "oxygen_bond_angstrom": 1.764, "share_of_its_oxygens_on_Si": 0.25, "share_of_its_oxygens_on_Hf": 0.62}}, "Si_O_Si_bridges": 42, "oxygens_on_one_Si": 12, "O_O_bonds": 0}, "structure_from_the_learned_potentials": {"cell_angstrom": [10.5, 10.5, 30.0], "elements": "O O O Si O Si Si Si O O O O O O Si O Si Si O O O O O O Si O Si O O Si Si Si O Si O O O Si Si O O O O O O O O Si O O O Si O Si O O O O O O Si O Si O Si O Si O Si O Si O O O O O O O Hf O O O O O O Hf Hf Hf O Hf O Hf O O Hf O O O O O O O O O O Hf O O Hf O O O O Hf O Hf Hf O O O O Hf O Hf O O Hf O O O Hf Hf O O Hf Hf Hf Hf O Hf Hf O O Hf O Ge O O O O O Ba O Ba O Ba O O Ba Ge Ba Ba", "tags": "101000111111111001111000110001010101111100111011101011100000001001110000112112112122122211111222121211211222112211112222212112211111212222212221111111111111111111", "positions_angstrom": [[2.286, 9.11, 14.819], [4.009, 0.845, 5.956], [2.423, 3.447, 16.346], [4.506, 9.771, 6.071], [3.148, 3.468, 6.423], [2.521, 4.906, 7.02], [2.843, 5.018, 9.894], [9.035, 2.985, 9.469], [6.062, 7.75, 13.832], [1.559, 6.914, 12.523], [0.015, 0.632, 12.61], [5.323, 10.374, 12.834], [1.357, 5.522, 10.181], [5.099, 8.029, 11.509], [6.426, 3.901, 11.043], [4.399, 2.02, 8.316], [7.486, 9.611, 6.262], [4.184, 2.534, 9.823], [10.404, 4.614, 14.2], [4.288, 1.338, 10.92], [8.691, 9.005, 9.898], [7.993, 0.663, 6.121], [10.472, 0.589, 6.505], [8.596, 8.468, 5.848], [5.971, 8.85, 12.632], [6.345, 5.58, 11.104], [9.773, 7.464, 6.404], [3.448, 8.718, 5.36], [9.188, 4.302, 8.533], [4.896, 1.514, 12.456], [3.411, 1.947, 7.018], [0.648, 6.476, 11.309], [0.634, 7.739, 5.514], [9.59, 1.677, 11.842], [2.069, 1.305, 7.677], [6.088, 1.302, 16.19], [9.354, 7.988, 17.566], [7.696, 9.932, 10.742], [2.697, 7.987, 15.953], [9.072, 2.968, 12.763], [2.666, 6.396, 6.312], [0.243, 10.16, 8.901], [0.404, 7.919, 10.491], [2.87, 3.42, 10.233], [3.153, 6.52, 15.576], [9.349, 5.873, 6.331], [6.241, 9.911, 9.954], [0.319, 7.853, 18.174], [3.802, 1.894, 13.525], [8.902, 1.745, 8.399], [5.358, 3.621, 9.887], [9.834, 4.478, 7.045], [3.867, 5.991, 10.679], [9.393, 4.614, 12.999], [10.185, 2.468, 10.505], [1.863, 9.152, 7.2], [10.144, 7.732, 7.981], [6.03, 9.548, 5.489], [9.42, 3.087, 6.239], [0.948, 4.583, 7.194], [9.185, 1.55, 6.799], [3.348, 5.159, 8.377], [5.305, 6.728, 10.524], [7.209, 9.273, 7.825], [2.166, 7.961, 6.085], [7.825, 3.457, 10.428], [10.126, 8.686, 9.289], [9.835, 5.578, 11.733], [1.078, 0.036, 7.561], [4.611, 9.432, 7.668], [5.838, 8.989, 8.623], [5.655, 7.423, 9.012], [6.814, 8.869, 16.944], [3.09, 0.972, 21.134], [1.718, 4.389, 24.588], [8.352, 4.501, 20.746], [6.021, 6.686, 18.559], [4.157, 0.88, 24.638], [6.98, 0.262, 17.544], [1.311, 7.934, 16.89], [1.753, 2.642, 22.631], [3.039, 4.402, 20.391], [1.717, 0.889, 24.584], [6.97, 7.883, 24.589], [0.487, 0.876, 20.728], [5.595, 4.383, 23.115], [0.346, 4.385, 23.112], [8.263, 6.132, 24.212], [0.533, 4.435, 20.909], [7.105, 2.776, 20.486], [6.057, 0.926, 21.103], [1.865, 6.073, 20.498], [8.218, 5.585, 18.501], [4.16, 4.382, 24.639], [5.594, 0.881, 23.116], [9.408, 0.884, 24.64], [5.985, 2.819, 12.263], [1.755, 9.633, 22.63], [5.802, 9.798, 19.08], [9.41, 4.384, 24.638], [1.061, 7.914, 21.072], [3.873, 8.687, 16.883], [9.726, 2.636, 22.822], [8.515, 7.391, 15.158], [0.514, 9.359, 18.914], [8.261, 9.631, 24.214], [9.731, 9.637, 22.825], [4.478, 2.631, 22.825], [7.192, 9.322, 20.601], [3.354, 9.625, 19.427], [7.005, 6.134, 22.629], [9.729, 6.134, 22.819], [6.089, 2.058, 18.86], [4.517, 0.839, 19.728], [5.723, 7.853, 20.946], [9.963, 0.899, 18.704], [8.26, 2.634, 24.215], [4.48, 9.63, 22.822], [7.006, 9.628, 22.631], [6.969, 4.386, 24.585], [1.719, 7.882, 24.582], [7.632, 7.07, 17.132], [1.756, 6.13, 22.626], [1.74, 9.756, 20.563], [0.825, 1.148, 16.984], [4.48, 6.131, 22.822], [0.344, 0.887, 23.115], [0.787, 2.843, 18.906], [3.242, 6.834, 19.264], [5.856, 4.347, 20.813], [4.581, 8.132, 18.641], [2.086, 2.69, 20.487], [9.411, 7.882, 24.635], [8.288, 7.723, 20.469], [0.346, 7.883, 23.11], [5.598, 7.881, 23.115], [3.01, 6.131, 24.211], [3.01, 2.633, 24.214], [4.16, 7.881, 24.639], [9.71, 4.4, 19.216], [3.011, 9.63, 24.213], [7.003, 2.632, 22.632], [6.966, 0.882, 24.585], [7.102, 6.111, 20.349], [3.324, 2.148, 18.863], [7.249, 6.521, 14.363], [0.475, 6.379, 18.953], [8.804, 2.52, 19.307], [7.487, 9.1, 12.137], [7.839, 5.145, 13.39], [6.663, 5.698, 15.821], [2.102, 9.508, 12.284], [8.319, 10.449, 19.395], [7.977, 3.165, 15.592], [9.996, 3.878, 17.087], [10.036, 9.501, 15.298], [8.266, 0.873, 11.179], [8.816, 0.768, 16.971], [3.562, 0.86, 15.865], [0.973, 2.911, 17.075], [4.333, 4.458, 18.064], [2.425, 4.797, 14.014]]}, "structure_after_r2SCAN": {"cell_angstrom": [10.5, 10.5, 30.0], "elements": "O O O Si O Si Si Si O O O O O O Si O Si Si O O O O O O Si O Si O O Si Si Si O Si O O O Si Si O O O O O O O O Si O O O Si O Si O O O O O O Si O Si O Si O Si O Si O Si O O O O O O O Hf O O O O O O Hf Hf Hf O Hf O Hf O O Hf O O O O O O O O O O Hf O O Hf O O O O Hf O Hf Hf O O O O Hf O Hf O O Hf O O O Hf Hf O O Hf Hf Hf Hf O Hf Hf O O Hf O Ge O O O O O Ba O Ba O Ba O O Ba Ge Ba Ba", "tags": "101000111111111001111000110001010101111100111011101011100000001001110000112112112122122211111222121211211222112211112222212112211111212222212221111111111111111111", "positions_angstrom": [[2.416, 9.599, 14.876], [4.009, 0.845, 5.956], [2.753, 4.086, 16.429], [4.506, 9.771, 6.071], [3.148, 3.468, 6.423], [2.521, 4.906, 7.02], [2.851, 5.045, 9.907], [9.011, 2.988, 9.459], [6.111, 7.953, 13.924], [1.602, 7.165, 12.524], [-0.084, 0.903, 12.791], [5.363, 10.445, 12.768], [1.406, 5.623, 10.255], [5.16, 8.011, 11.551], [6.394, 3.91, 11.01], [4.399, 2.02, 8.316], [7.486, 9.611, 6.262], [4.14, 2.559, 9.812], [10.457, 4.709, 14.24], [4.25, 1.373, 10.911], [8.677, 9.097, 9.87], [7.993, 0.663, 6.121], [10.472, 0.589, 6.505], [8.596, 8.468, 5.848], [6.0, 8.924, 12.632], [6.388, 5.578, 11.112], [9.773, 7.464, 6.404], [3.448, 8.718, 5.36], [9.188, 4.302, 8.533], [4.896, 1.559, 12.435], [3.411, 1.947, 7.018], [0.694, 6.625, 11.344], [0.634, 7.739, 5.514], [9.491, 1.863, 11.917], [2.069, 1.305, 7.677], [6.234, 2.0, 16.366], [9.587, 8.76, 17.665], [7.687, 10.006, 10.741], [2.858, 8.591, 16.093], [8.952, 3.229, 12.721], [2.666, 6.396, 6.312], [0.243, 10.16, 8.901], [0.391, 7.994, 10.475], [2.804, 3.431, 10.182], [3.201, 7.072, 15.804], [9.349, 5.873, 6.331], [6.228, 9.943, 9.939], [0.528, 8.684, 18.356], [3.79, 1.902, 13.499], [8.902, 1.745, 8.399], [5.279, 3.678, 9.89], [9.834, 4.478, 7.045], [3.91, 5.985, 10.688], [9.408, 4.813, 13.064], [10.136, 2.534, 10.539], [1.863, 9.152, 7.2], [10.144, 7.732, 7.981], [6.03, 9.548, 5.489], [9.42, 3.087, 6.239], [0.948, 4.583, 7.194], [9.185, 1.55, 6.799], [3.348, 5.159, 8.377], [5.344, 6.732, 10.545], [7.209, 9.273, 7.825], [2.166, 7.961, 6.085], [7.738, 3.419, 10.326], [10.1, 8.712, 9.28], [9.884, 5.749, 11.801], [1.078, 0.036, 7.561], [4.611, 9.432, 7.668], [5.838, 8.989, 8.623], [5.655, 7.423, 9.012], [7.106, 9.639, 16.996], [3.442, 1.828, 21.248], [2.079, 5.272, 24.719], [8.696, 5.378, 20.881], [6.305, 7.554, 18.684], [4.518, 1.763, 24.769], [7.247, 1.007, 17.647], [1.545, 8.742, 17.098], [2.114, 3.526, 22.762], [3.376, 5.294, 20.508], [2.078, 1.772, 24.715], [7.331, 8.767, 24.72], [0.828, 1.738, 20.844], [5.956, 5.266, 23.246], [0.707, 5.269, 23.243], [8.624, 7.015, 24.343], [0.88, 5.293, 21.05], [7.427, 3.65, 20.607], [6.376, 1.796, 21.215], [2.179, 6.941, 20.645], [8.497, 6.388, 18.622], [4.521, 5.265, 24.77], [5.955, 1.764, 23.247], [9.768, 1.768, 24.771], [5.967, 2.855, 12.232], [2.116, 10.517, 22.761], [6.09, 10.624, 19.192], [9.771, 5.267, 24.769], [1.424, 8.795, 21.204], [4.121, 9.301, 16.908], [10.087, 3.52, 22.953], [8.676, 7.949, 15.209], [0.728, 10.178, 19.09], [8.622, 10.515, 24.345], [10.092, 10.52, 22.956], [4.839, 3.515, 22.956], [7.479, 10.18, 20.736], [3.62, 10.551, 19.409], [7.366, 7.018, 22.76], [10.09, 7.018, 22.95], [6.42, 2.955, 18.985], [4.839, 1.726, 19.821], [6.035, 8.72, 21.086], [10.243, 1.722, 18.87], [8.621, 3.517, 24.346], [4.84, 10.514, 22.953], [7.367, 10.512, 22.762], [7.33, 5.269, 24.716], [2.08, 8.766, 24.713], [7.869, 7.809, 17.24], [2.117, 7.014, 22.757], [2.074, 10.629, 20.673], [1.091, 1.932, 17.198], [4.841, 7.015, 22.953], [0.705, 1.771, 23.246], [1.132, 3.73, 19.056], [3.514, 7.724, 19.386], [6.198, 5.227, 20.958], [4.836, 8.981, 18.723], [2.44, 3.58, 20.623], [9.772, 8.765, 24.766], [8.588, 8.593, 20.572], [0.708, 8.766, 23.241], [5.959, 8.764, 23.246], [3.372, 7.014, 24.342], [3.37, 3.517, 24.344], [4.52, 8.764, 24.77], [10.048, 5.266, 19.363], [3.372, 10.514, 24.344], [7.364, 3.516, 22.763], [7.328, 1.766, 24.716], [7.415, 6.971, 20.481], [3.647, 3.052, 19.0], [7.439, 6.935, 14.528], [0.719, 7.229, 19.148], [9.134, 3.38, 19.436], [7.507, 9.13, 12.104], [7.962, 5.51, 13.597], [6.89, 6.271, 16.076], [2.115, 9.847, 12.392], [8.591, 11.311, 19.531], [8.29, 3.891, 15.972], [10.391, 4.757, 17.222], [10.18, 10.201, 15.427], [8.229, 0.947, 11.241], [9.078, 1.561, 17.1], [3.712, 1.436, 15.998], [1.302, 3.692, 17.241], [4.626, 5.309, 18.087], [2.472, 5.376, 14.177]]}, "run_times": ["melt and quench of 2 cells with the learned potential PET-MAD, 64 runs (162 atoms): 2,371 to 5,927 s each on 4 vCPUs (AMD EPYC, Intel Xeon).", "r²SCAN relaxation, 126 runs (162 atoms): 121 to 983 s each on 16 vCPUs (AMD EPYC, Intel Xeon).", "HSE06 single point, 4 runs (162 atoms): 377 to 1,024 s each on 16 vCPUs (AMD EPYC, Intel Xeon).", "r²SCAN relaxation (162 atoms): 635 s on 16 vCPUs (AMD EPYC)."]}